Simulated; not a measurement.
{"formula": "Cr3IrB3", "space_group": "Cmcm", "property": "magnetocrystalline anisotropy and orbital moments", "method": {"name": "r²SCAN with spin–orbit coupling, in the projected form, by second variation, summed by tetrahedra, without the spins' canting", "program": "dft", "known_error": "On 20 ferromagnetic metals in our tests, given their measured structures and orders, it had the measured easy direction for 16 and the anisotropy constant within a factor of two for 10, but another order can reverse its sign. r²SCAN has no unique form for spins that can tilt. On 60 random magnets with small cells, in the DFT code but with smearing, older PAW data and coarser k-meshes, the spin–orbit part in its multicollinear form, which we trust less, differed from the projected form's by a median of 21%, and had the other sign for 6."}, "notes": ["With so heavy an element, second variation can be a third off a self-consistent result.", "The anisotropy is for 0 K, and includes the dipolar energy. We haven't tested the orbital moments against measurements.", "The remaining notes are on the crystal's structure and ground state.", "r²SCAN puts the magnetic metals Cr, Fe and Co too low in energy beside many of their compounds, so one that has been made can seem unstable, most of all where that element is among its competing phases.", "r²SCAN can give a metal moments that are too large, or that the real one lacks, and can choose the wrong order."], "structure": {"cell": {"a": 2.892, "b": 8.418, "c": 11.337}, "sites": [["Cr", "4c", 0, -0.0006, 0.25], ["Cr", "8f", 0, 0.2823, 0.1183], ["Ir", "4a", 0, 0, 0], ["B", "4c", 0, 0.7056, 0.25], ["B", "8f", 0, 0.4136, 0.625]], "relaxed_in": "r²SCAN", "starting_structure": "a guess, made by putting other elements into a known structure and scaling its cell"}, "values": {"anisotropy_constant_MJ_per_m3": 2.71, "anisotropy_energy_meV_per_magnetic_atom": 0.39, "easy_axis": "a", "hard_axis": "b", "direction_is_clear_of_the_k_point_error": true, "orbital_moments_μB": {"spins along a": {"Cr1": 0.025, "Cr2": 0.023, "B2": 0.0}, "spins along c": {"Cr1": 0.005, "Cr2": 0.027, "B2": -0.003}}}, "ground_state": {"method": "r²SCAN", "program": "dft", "energy_above_hull_meV_per_atom": 99, "magnetic_order": "antiferromagnetic"}, "notes_on_the_results": {"notes": ["In the calculated order, spins are opposed in all of the Cr1–Cr2 pairs at 2.77 Å and in all at 2.81 Å. An element's sites are numbered as they come in the structure. The real crystal's pattern can be another.", "Spin–orbit coupling is added to the collinear state by second variation. In r²SCAN the spin moments within atomic spheres are Cr1 ±0.98, Cr2 ±2.09, B1 ±0.04 μB.", "The easiest direction is a. Spins along c cost 0.390 meV per magnetic atom more, and along b, the hardest, 0.722. The barrier between the first two is K = 2.71 MJ/m³, to within about 0.27 from the k-points and how they are summed.", "In meV per magnetic atom, the energy along c less that along a is made of +0.398 from spin–orbit coupling in second variation with smearing, −0.036 from removing the smearing and +0.028 from the dipolar fields between the atoms (without a sample's shape). Half the change in each element's spin–orbit energy is Cr +0.114, Ir +0.250, B +0.000. That splits what two elements cause together equally between them, and would add up to the first part if second order were exact.", "Orbital moments are means over a site's atoms, projected on orthogonalised (Löwdin) atomic orbitals, in second variation, and positive where parallel to the atom's spin.", "The dipolar part is summed over the spin density of the run without spin–orbit coupling. It leaves out each atom's field on itself, taking an atom to be all the points that lie nearest to it. With touching spheres as the atoms, it would be +0.026 meV per magnetic atom, in place of +0.028.", "In its projected form, r²SCAN sees the spin density only along the direction that is being tested, so a tilt of the spins away from that direction has no exchange field. Symmetry lets the spins cant when they lie along some of these directions. The projected form leaves out the energy of that canting, which can exceed the whole anisotropy, and reverse its sign.", "The finest k-mesh has 2,592 points. The directions' energies are summed on it by tetrahedra, which have no smearing but converge more slowly with the k-mesh. The density, the spin and orbital moments and the elements' shares have a Gaussian smearing of 0.1 eV. The PAW data and the cutoff, of 627 eV, are the defaults of the DFT code."]}, "run_times": {"this_property": ["r²SCAN single point (14 atoms, 324 k-points, spin-polarised): 2.2 min on 4 vCPUs (Intel Xeon).", "NumPy and SciPy, dipolar sum over the spin density: 19 s on 4 vCPUs (Intel Xeon).", "r²SCAN single point with force-theorem magnetic anisotropy, continued from the converged state (14 atoms, 324 k-points, 2,592-point k-mesh for the non-self-consistent bands, spin-polarised): 22 min on 4 vCPUs (Intel Xeon).", "Together these used 99 vCPU-minutes."]}}